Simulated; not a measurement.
{"property": "XPS core-level shifts at a defect", "host": "β-Ga₂O₃", "formula": "Ga2O3", "space_group": "C2/m", "defect": "S on a site of O", "symbol": "S_O(0)", "charge": 0, "series": ["Core-level shifts of the host's atoms around a guest on a site of O in β-Ga₂O₃"], "method": "Every value is calculated by DFT, and not measured, in the plane-wave PAW program VASP 6.6.1. The cell has 170 sites, on a lattice from r²SCAN in our DFT code, with one mean-value k-point, a cutoff of 410 eV, a finer grid for the density than usual and the PAW files Ga_d_GW, O and S_GW. The start is the lowest state of this charge in an earlier search of many sites, shapes and spins, in r²SCAN and HSE06. Its relaxation is in the meta-GGA r²SCAN, as a closed shell. That state's bonds, charges and core levels are used to choose at most three atoms, within 5.5 Å of the defect. On that structure, r²SCAN, the screened hybrid HSE06 and the GGA PBEsol give each one's binding energy as the difference of two total energies (ΔSCF), without and with a whole core hole. Its electron leaves the cell, the valence electrons relax, and the atoms and the other core electrons are held. The hole has no spin, and there is no spin–orbit coupling. Such an energy holds a constant of the PAW file, so only its shift is given, from a reference in the same supercell. Our own code aligns each cell with the perfect one by its far atoms' core levels, and takes out the potential of a charged defect's images, as Kumagai and Oba's point charges (Phys. Rev. B 89, 195205) in the crystal's calculated static permittivity. Bader charges are from critic2, with the smooth valence density summed in the whole density's basins, so they can differ from all-electron ones. The warm-ups start from neutral atoms' density, which in a charged cell draws a harmless warning from VASP's mixer (BRMIX).", "definitions": "A positive shift is to a higher binding energy. It's that between two peaks of one sample, with one Fermi level, in the limit of few defects. A defect that moves the Fermi level also moves all the peaks together, which isn't counted. A charged defect's own potential is counted, with no screening by free carriers or by a nearby defect of the other sign. The initial-state part is from the Kohn–Sham core level in the ground state, and the screening part is the rest, which is negative where the electrons screen the hole better than at the reference. The final state is the one that an SCF with a closed shell reached, and there are no satellites, widths or intensities. Few atoms lie beside a dilute defect, so a shift doesn't show that its peak could be seen. A small v is a vacancy.", "lab_check": "This method missed its lab check, whose mark was a mean miss of 25%. On 36 shifts of a host's atom with one or two known bonds changed, r²SCAN's mean miss was 0.63 eV, or 56% of the measured shifts' mean size (59% in HSE06 and 52% in PBEsol). Of the 34 that were measured at 0.3 eV or more, it gave 33 the right sign and 1 almost no shift, but it gave the smaller shift of Si–H in silicon the wrong sign. All are lines of O, C, Si, Ge or As, so no metal's line was checked, and none was measured at a lone defect in a bulk crystal. They are of the same bond at a surface, at an interface or in a film, where its strain, screening and charge differ. Our shift was too large in 13 of the 14 where our defect was charged (mostly O–H), and too small in 15 of the 22 where it was neutral. On 6 shifts between two forms of a guest, mostly in heavily doped or implanted samples, r²SCAN's mean miss was 2.55 eV (89%), with every sign right. Most of that miss is from two shifts in SiO₂ between forms of opposite charge, which it made about 2.5 times too large.", "known_error": "In our tests in r²SCAN, a cell about twice as large moved 35 shifts at 16 charged defects by a mean 0.02 eV (1.5% of their mean size) and at most 0.08, and 12 shifts at 6 neutral ones by a mean 0.04 eV (6%) and at most 0.15, at a deep defect in silicon. A cutoff of 600 eV with harder PAW files for the light elements moved 20 shifts by a mean 0.01 eV (0.7%). Like atoms' core levels in the perfect cells differ by up to 0.04 eV, and mostly by under 0.01, so a shift of under 0.1 eV means little. Searching 61 defects again, with three times the random moves, found a lower state at 7 of their 183 stable charges (4%).", "notes": ["S's own line isn't given, as this defect is the reference for S's other forms in this crystal."], "lines": [{"line": "Ga 2p", "atom": "Ga2", "which": "the Ga whose bonds the defect changes most, or one of several such, which is on or near a site of its own, 2.2 Å from the nearest part of the defect", "neighbours_in_r²SCAN": "3 O at 1.82 to 1.85 Å and 1 S at 2.18 Å", "Bader_charge_in_r²SCAN_e": 1.77, "against": "the line of Ga on the same kind of site in the perfect crystal", "shift_eV": {"r²SCAN": 0.05, "HSE06": 0.04, "PBEsol": 0.05}, "shift_from_the_mean_line_of_all_its_sites_eV": {"r²SCAN": 0.1, "HSE06": 0.08, "PBEsol": 0.11}, "agreement_between_methods": "The three methods agree that it's within 0.1 eV of zero. They span 0.01 eV.", "parts_in_r²SCAN_eV": {"initial_state": 0.33, "screening": -0.28}, "alignment_and_images_included_in_r²SCAN_eV": 0.08, "reference_sites_in_r²SCAN": [{"is_this_atom's": true, "share": 0.5, "neighbours": "4 O at 1.84 to 1.87 Å", "Bader_charge_e": 1.91, "shift_from_the_mean_eV": 0.04}, {"share": 0.5, "neighbours": "6 O at 1.94 to 2.08 Å", "Bader_charge_e": 2.0, "shift_from_the_mean_eV": -0.04}]}, {"line": "O 1s", "atom": "O7", "which": "of the O at and around the defect, the one with the largest initial-state shift, which is on or near a site of its own, 2.8 Å from the nearest part of the defect", "neighbours_in_r²SCAN": "3 Ga at 1.85 to 1.95 Å", "Bader_charge_in_r²SCAN_e": -1.29, "against": "the line of O on the same kind of site in the perfect crystal", "shift_eV": {"r²SCAN": -0.18, "HSE06": -0.18, "PBEsol": -0.15}, "shift_from_the_mean_line_of_all_its_sites_eV": {"r²SCAN": -0.4, "HSE06": -0.41, "PBEsol": -0.37}, "agreement_between_methods": "The three methods agree on the sign. They span 0.03 eV, or 18% of their mean size.", "parts_in_r²SCAN_eV": {"initial_state": -0.14, "screening": -0.04}, "alignment_and_images_included_in_r²SCAN_eV": 0.08, "reference_sites_in_r²SCAN": [{"share": 0.33, "neighbours": "4 Ga at 1.87 to 2.08 Å", "Bader_charge_e": -1.31, "shift_from_the_mean_eV": 0.1}, {"share": 0.33, "neighbours": "3 Ga at 1.84 to 1.94 Å", "Bader_charge_e": -1.3, "shift_from_the_mean_eV": 0.12}, {"is_this_atom's": true, "share": 0.33, "neighbours": "3 Ga at 1.84 to 1.94 Å", "Bader_charge_e": -1.3, "shift_from_the_mean_eV": -0.22}]}], "structure_in_r²SCAN": {"shape": "One S lies 0.43 Å from a 3-fold site of O, with 3 Ga at 2.18 to 2.28 Å. The site of O that holds S is of kind 3 of 3, which has 3 Ga at 1.84 to 1.94 Å in the perfect crystal.", "largest_force_eV_per_Å": 0.02, "triplet_above_the_closed_shell_at_this_structure_and_k_point_eV": 3.45, "nearest_and_most_shifted_atoms": {"columns": "atom, x, y and z (Å from the defect's middle), Bader charge (e), and initial-state shift (eV; Ga 2p and O 1s) from its own site in the perfect crystal, or for one of the defect's own atoms from its reference", "rows": ["S1 0.000 0.000 0.000 -0.97 –", "Ga2 -0.982 0.003 -1.944 +1.77 +0.33", "Ga3 -0.798 1.629 1.373 +1.90 +0.20", "Ga4 -0.797 -1.626 1.381 +1.90 +0.19", "O5 1.153 1.586 2.040 -1.31 -0.13", "O6 1.151 -1.583 2.046 -1.31 -0.14", "O7 2.087 -1.544 -1.152 -1.29 -0.14", "O8 2.085 1.550 -1.155 -1.29 -0.14", "O9 -0.930 0.002 2.719 -1.31 +0.01", "Ga10 2.423 -1.515 0.662 +1.91 +0.01", "Ga11 2.429 1.524 0.657 +1.91 +0.01", "O12 0.479 0.004 -3.078 -1.31 +0.05", "O13 -0.420 -3.097 0.139 -1.30 -0.02", "O14 -0.422 3.098 0.128 -1.30 -0.02", "O15 -1.913 -1.562 -2.014 -1.29 +0.13", "O16 -1.916 1.567 -2.023 -1.29 +0.14"]}, "primitive_cell_Å": ["0.0000 3.0398 0.0000", "-1.3888 0.0000 5.6410", "6.1283 -1.5199 0.0022"], "supercell_matrix": [[-2, -2, -1], [-4, 1, 0], [1, -1, -2]], "nearest_image_Å": 12.6}, "run_times": ["r²SCAN relaxation in VASP, with core levels and a triplet's single point (170 atoms): 1,319 s on 16 vCPUs (AMD EPYC).", "r²SCAN relaxation of the perfect cell in VASP, with core levels (170 atoms): 1,010 s on 16 vCPUs (AMD EPYC).", "r²SCAN single point in VASP, and its Bader charges in critic2, 2 runs (170 atoms): 604 to 614 s each on 16 vCPUs (AMD EPYC).", "r²SCAN single points without a core hole and with each, in VASP, from a semilocal warm-up, 3 runs (170 atoms): 936 to 2,180 s each on 16 vCPUs (AMD EPYC).", "HSE06 single point without a core hole, in VASP, from a semilocal warm-up, 2 runs (170 atoms): 2,408 to 3,185 s each on 16 vCPUs (AMD EPYC).", "HSE06 single point with a core hole, in VASP, from a semilocal warm-up, 7 runs (170 atoms): 2,048 to 2,783 s each on 16 vCPUs (AMD EPYC, Intel Xeon).", "PBEsol single points without a core hole and with each, in VASP, from a semilocal warm-up, 3 runs (170 atoms): 679 to 955 s each on 16 vCPUs (AMD EPYC).", "PBEsol single point without a core hole, in VASP, from a semilocal warm-up (170 atoms): 371 s on 16 vCPUs (AMD EPYC)."]}